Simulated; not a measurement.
{"material": "amorphous B₀.₉Hf₀.₁O₀.₉₄N₀.₄ on 4H-SiC", "family": "amorphous insulators on GaN and silicon carbide", "design": {"channel": "4H-SiC", "host": "B", "guest": "Hf", "share": 0.1, "nitrogen": 0.3}, "what": "one cell of amorphous B₀.₉Hf₀.₁O₀.₉₄N₀.₄", "formula": "Hf6B51N23O54", "method": "Quenched from the melt with the learned potential PET-MAD, which also gave the vibrations, and relaxed with its cell in r²SCAN (our DFT code). The gap with vibrations is from one snapshot, so its difference from the gap at rest is noisy. A gap is at Γ. It passes over one filled level for every 20 anions, and up to as many empty ones that are spread over fewer than ten atoms. The optical permittivity is from r²SCAN in VASP.", "check_against_measurements": {"summary": "Barriers for holes were compared with 18 photoemission values from three groups, mostly of simple oxides on GaN. A change of insulator within one group's values was 0.63 eV off, against 1.03 eV for predicting no change, but among the metal oxides alone it was hardly better than predicting no change. Barriers for electrons failed the same check (1.6 eV off, no better than no change), and oxynitrides, the interface's own dipole and the other properties are unchecked.", "properties": {"barrier for holes": {"bar": "missed, with an error in a change of 0.63 eV, where 0.5 was allowed and predicting no change gives 1.03", "least_change_taken_as_resolved": "0.65 eV"}}, "failed": {"barrier for electrons": "an error in a change of 1.63 eV, against a bar of 0.50 and 1.60 for predicting no change"}}, "known_limit": "Against 12 measured cases on GaN and SiC, ten of this method's conduction edges were within about 0.8 eV, as often high as low. MgO's was about 3 eV too low, and that of an oxide of Al and Ti 1.5 eV too high. So a change in the barrier for electrons between insulators was no better than predicting none.", "caveats": ["By our own rule, a cell is partly crystallised if its cations' strongest Bragg peak is over half a perfect crystal's. Glassy ones have 0.15 to 0.4 of it, and some lie between.", "The hybrid's gaps of these glasses can miss those of real films by about 2 eV either way. Silica's is 9.9 eV against a measured 8.9 (Afanas'ev and Stesmans, 2000), and MgO's barriers on GaN are 2.3 eV for holes and 0.1 for electrons, against a measured 1.2 and 2.8 (Supardan and colleagues, 2019)."], "quench_ps": 14.1, "partly_crystallised": false, "density_g_cm3": 2.731, "optical_permittivity_zz": 2.646, "gap_ev": {"r2scan": 4.632, "hse06": 5.639, "dielectric_dependent_pbe0": 7.609, "dielectric_dependent_pbe0_with_vibrations": 7.278}, "cations": {"B": {"anions_around": 2.843, "median_bond_angstrom": 1.381}, "Hf": {"anions_around": 6.667, "median_bond_angstrom": 2.157}}, "largest_force_left_ev_angstrom": 0.017, "structure_from_learned_potential": {"lattice_angstrom": [[12.086, 0.0, 0.0], [0.0, 12.086, 0.0], [0.0, 0.0, 12.086]], "sites_fractional": [["B", 0.0083, 0.0283, 0.6053], ["O", 0.5205, 0.4724, 0.9037], ["O", 0.0545, 0.4279, 0.2947], ["B", 0.649, 0.6312, 0.7941], ["N", 0.5735, 0.7397, 0.5823], ["O", 0.6705, 0.1828, 0.8649], ["O", 0.3258, 0.2139, 0.6542], ["O", 0.491, 0.5689, 0.2595], ["B", 0.3582, 0.8136, 0.0364], ["B", 0.1952, 0.815, 0.5465], ["N", 0.7051, 0.3983, 0.3191], ["B", 0.3139, 0.0585, 0.8547], ["B", 0.7958, 0.4578, 0.3788], ["Hf", 0.6796, 0.3006, 0.4675], ["O", 0.8059, 0.0123, 0.2916], ["N", 0.1049, 0.4041, 0.9105], ["B", 0.5576, 0.2428, 0.8482], ["B", 0.6902, 0.8901, 0.0909], ["N", 0.746, 0.9908, 0.8208], ["O", 0.0394, 0.5096, 0.1154], ["B", 0.3342, 0.4407, 0.1146], ["O", 0.8336, 0.3963, 0.4677], ["O", 0.3396, 0.1919, 0.1764], ["B", 0.071, 0.5156, 0.2222], ["B", 0.265, 0.2308, 0.7448], ["O", 0.1877, 0.3136, 0.7458], ["O", 0.9414, 0.6933, 0.9082], ["B", 0.9122, 0.1849, 0.9307], ["B", 0.4391, 0.9968, 0.0339], ["B", 0.5163, 0.8533, 0.1687], ["N", 0.6218, 0.5305, 0.7378], ["O", 0.2969, 0.9851, 0.7704], ["O", 0.8802, 0.8797, 0.92], ["O", 0.888, 0.1955, 0.8177], ["O", 0.78, 0.5503, 0.615], ["Hf", 0.9125, 0.4595, 0.623], ["B", 0.0321, 0.2062, 0.491], ["N", 0.3283, 0.6826, 0.2921], ["B", 0.9395, 0.7962, 0.9627], ["O", 0.5334, 0.2673, 0.9656], ["B", 0.3115, 0.7178, 0.406], ["O", 0.4422, 0.4175, 0.1439], ["O", 0.9737, 0.7214, 0.3329], ["B", 0.7088, 0.9706, 0.708], ["B", 0.0128, 0.849, 0.152], ["O", 0.2258, 0.7819, 0.4392], ["O", 0.4881, 0.1627, 0.8015], ["B", 0.1382, 0.5113, 0.5563], ["B", 0.6957, 0.0968, 0.7997], ["O", 0.0003, 0.0464, 0.316], ["O", 0.0246, 0.1801, 0.9554], ["O", 0.8202, 0.5339, 0.0493], ["B", 0.7406, 0.1069, 0.298], ["B", 0.4832, 0.7097, 0.5398], ["B", 0.2495, 0.6096, 0.2383], ["O", 0.5066, 0.7615, 0.2327], ["B", 0.8021, 0.4236, 0.037], ["B", 0.6765, 0.7104, 0.9888], ["B", 0.9034, 0.6409, 0.3451], ["O", 0.8337, 0.1634, 0.0053], ["B", 0.07, 0.1646, 0.0562], ["N", 0.187, 0.6314, 0.8373], ["O", 0.2761, 0.1705, 0.8448], ["B", 0.5917, 0.0441, 0.1635], ["O", 0.2372, 0.5387, 0.5056], ["B", 0.1962, 0.3915, 0.9718], ["N", 0.2929, 0.7452, 0.9884], ["O", 0.0447, 0.2803, 0.4154], ["B", 0.9434, 0.6663, 0.7926], ["O", 0.1833, 0.172, 0.0691], ["N", 0.0203, 0.1311, 0.5649], ["B", 0.676, 0.5046, 0.6306], ["B", 0.445, 0.6721, 0.2603], ["O", 0.6897, 0.7266, 0.7477], ["B", 0.0493, 0.3979, 0.4037], ["B", 0.2325, 0.1665, 0.1754], ["N", 0.3849, 0.6725, 0.4963], ["N", 0.9968, 0.9302, 0.6436], ["O", 0.8347, 0.3162, 0.6671], ["Hf", 0.4758, 0.1454, 0.6399], ["O", 0.1706, 0.1324, 0.264], ["N", 0.7248, 0.3559, 0.1035], ["O", 0.0995, 0.7684, 0.5841], ["O", 0.553, 0.5656, 0.0772], ["B", 0.7121, 0.378, 0.2117], ["O", 0.2804, 0.5293, 0.162], ["N", 0.7088, 0.7789, 0.0612], ["O", 0.571, 0.336, 0.7751], ["N", 0.3582, 0.0392, 0.9604], ["O", 0.0096, 0.7983, 0.0504], ["O", 0.2576, 0.881, 0.6105], ["B", 0.241, 0.6883, 0.9102], ["B", 0.0179, 0.8172, 0.6501], ["O", 0.6639, 0.0804, 0.6872], ["N", 0.8355, 0.5619, 0.3501], ["B", 0.0752, 0.7184, 0.2744], ["B", 0.9038, 0.2797, 0.7474], ["B", 0.5692, 0.4443, 0.8024], ["O", 0.999, 0.3483, 0.7479], ["O", 0.9578, 0.7428, 0.7144], ["O", 0.0099, 0.1403, 0.1487], ["B", 0.6538, 0.7808, 0.654], ["B", 0.0617, 0.1079, 0.2452], ["O", 0.6319, 0.4318, 0.5597], ["O", 0.5516, 0.2164, 0.5172], ["O", 0.0984, 0.8152, 0.2207], ["O", 0.7481, 0.1735, 0.3862], ["O", 0.125, 0.5383, 0.6679], ["O", 0.6957, 0.887, 0.6385], ["Hf", 0.386, 0.2012, 0.0168], ["N", 0.432, 0.8837, 0.0845], ["Hf", 0.6771, 0.1927, 0.0459], ["Hf", 0.966, 0.5162, 0.9654], ["O", 0.4167, 0.9955, 0.6134], ["B", 0.2064, 0.5934, 0.7292], ["B", 0.3131, 0.6013, 0.5628], ["O", 0.3071, 0.611, 0.6752], ["N", 0.6342, 0.6357, 0.9138], ["B", 0.4998, 0.5145, 0.1614], ["N", 0.6648, 0.1275, 0.2051], ["N", 0.5149, 0.0782, 0.0779], ["B", 0.9111, 0.9929, 0.2659], ["O", 0.9325, 0.5544, 0.7843], ["B", 0.5656, 0.5529, 0.9655], ["N", 0.0466, 0.4613, 0.5042], ["B", 0.7881, 0.9448, 0.9217], ["B", 0.1003, 0.3514, 0.8045], ["N", 0.1324, 0.6158, 0.2613], ["N", 0.2879, 0.3731, 0.0283], ["N", 0.6122, 0.9243, 0.1757], ["O", 0.8727, 0.378, 0.9592], ["O", 0.7333, 0.9717, 0.0196], ["O", 0.931, 0.9181, 0.1816], ["B", 0.3253, 0.9553, 0.6635]]}, "structure_after_r2scan": {"lattice_angstrom": [[12.16, 0.094, -0.205], [0.094, 12.387, 0.082], [-0.205, 0.082, 11.341]], "sites_fractional": [["B", 0.9934, 0.0301, 0.5992], ["O", 0.5459, 0.4777, 0.9218], ["O", 0.0711, 0.4272, 0.289], ["B", 0.6592, 0.6401, 0.8054], ["N", 0.577, 0.7293, 0.5769], ["O", 0.6596, 0.1768, 0.8623], ["O", 0.3078, 0.2061, 0.6279], ["O", 0.4942, 0.5705, 0.2836], ["B", 0.3516, 0.8218, 0.0459], ["B", 0.1953, 0.8162, 0.5461], ["N", 0.6846, 0.3981, 0.3144], ["B", 0.2973, 0.0538, 0.8474], ["B", 0.7785, 0.464, 0.3595], ["Hf", 0.6843, 0.3106, 0.4895], ["O", 0.8208, 0.0241, 0.3243], ["N", 0.113, 0.3927, 0.8938], ["B", 0.5631, 0.2604, 0.8538], ["B", 0.7006, 0.8895, 0.1066], ["N", 0.7367, 0.9916, 0.8168], ["O", 0.0583, 0.5097, 0.1028], ["B", 0.3495, 0.4487, 0.1069], ["O", 0.8337, 0.4093, 0.4512], ["O", 0.3447, 0.1951, 0.1716], ["B", 0.0897, 0.5151, 0.2165], ["B", 0.2424, 0.2178, 0.7196], ["O", 0.1592, 0.2933, 0.7132], ["O", 0.9294, 0.6931, 0.9083], ["B", 0.9113, 0.1809, 0.9155], ["B", 0.4386, 0.9986, 0.0339], ["B", 0.5215, 0.8525, 0.1747], ["N", 0.6345, 0.5424, 0.7449], ["O", 0.2748, 0.9762, 0.7646], ["O", 0.8748, 0.8773, 0.9131], ["O", 0.8728, 0.1939, 0.7977], ["O", 0.7759, 0.5661, 0.5988], ["Hf", 0.9021, 0.467, 0.6085], ["B", 0.026, 0.2083, 0.4913], ["N", 0.3349, 0.6873, 0.2908], ["B", 0.927, 0.7919, 0.9666], ["O", 0.5481, 0.2735, 0.9808], ["B", 0.3077, 0.7118, 0.4103], ["O", 0.4538, 0.4259, 0.1523], ["O", 0.9731, 0.6929, 0.3202], ["B", 0.6911, 0.9688, 0.7008], ["B", 0.0034, 0.8437, 0.1704], ["O", 0.2134, 0.7628, 0.4403], ["O", 0.4694, 0.2069, 0.805], ["B", 0.1356, 0.5123, 0.5648], ["B", 0.68, 0.0921, 0.7957], ["O", 0.0154, 0.0451, 0.3196], ["O", 0.025, 0.1732, 0.9309], ["O", 0.8334, 0.5157, 0.0386], ["B", 0.7461, 0.1103, 0.3196], ["B", 0.4806, 0.7008, 0.5471], ["B", 0.261, 0.6143, 0.2289], ["O", 0.516, 0.7558, 0.2327], ["B", 0.8222, 0.4063, 0.0319], ["B", 0.6947, 0.7127, 0.0111], ["B", 0.892, 0.6266, 0.3191], ["O", 0.841, 0.1554, 0.9994], ["B", 0.0789, 0.1514, 0.0351], ["N", 0.1644, 0.6249, 0.8668], ["O", 0.2566, 0.1601, 0.8259], ["B", 0.5956, 0.0406, 0.1703], ["O", 0.2364, 0.5365, 0.5195], ["B", 0.2083, 0.3883, 0.9571], ["N", 0.2797, 0.7581, 0.0005], ["O", 0.0442, 0.2854, 0.4175], ["B", 0.9324, 0.6714, 0.7862], ["O", 0.1842, 0.1864, 0.0565], ["N", 0.0054, 0.1343, 0.5676], ["B", 0.6751, 0.5231, 0.6249], ["B", 0.4527, 0.6729, 0.2685], ["O", 0.6932, 0.7353, 0.7555], ["B", 0.0543, 0.3992, 0.4027], ["B", 0.2386, 0.1706, 0.1678], ["N", 0.3771, 0.669, 0.513], ["N", 0.9796, 0.9319, 0.6324], ["O", 0.8126, 0.3214, 0.6447], ["Hf", 0.4641, 0.1559, 0.6366], ["O", 0.1808, 0.1278, 0.2593], ["N", 0.7468, 0.3408, 0.1012], ["O", 0.108, 0.7815, 0.6068], ["O", 0.587, 0.5581, 0.1087], ["B", 0.711, 0.3697, 0.2069], ["O", 0.2943, 0.5396, 0.1464], ["N", 0.7317, 0.782, 0.0836], ["O", 0.5963, 0.3499, 0.784], ["N", 0.3581, 0.0439, 0.954], ["O", 0.9941, 0.7936, 0.0639], ["O", 0.2699, 0.8905, 0.5777], ["B", 0.2225, 0.6908, 0.9334], ["B", 0.011, 0.8243, 0.6495], ["O", 0.6357, 0.0747, 0.6807], ["N", 0.8107, 0.5632, 0.3155], ["B", 0.0799, 0.7067, 0.277], ["B", 0.8859, 0.2797, 0.728], ["B", 0.5902, 0.4551, 0.8133], ["O", 0.9784, 0.3486, 0.7362], ["O", 0.9471, 0.7472, 0.7041], ["O", 0.0315, 0.0938, 0.1228], ["B", 0.6521, 0.781, 0.6512], ["B", 0.078, 0.0888, 0.2354], ["O", 0.6263, 0.4511, 0.5539], ["O", 0.5475, 0.2354, 0.5237], ["O", 0.0946, 0.8109, 0.2388], ["O", 0.7471, 0.1823, 0.4069], ["O", 0.1189, 0.5379, 0.6815], ["O", 0.6802, 0.8875, 0.6276], ["Hf", 0.3987, 0.2045, 0.0058], ["N", 0.4325, 0.8878, 0.0888], ["Hf", 0.6899, 0.1844, 0.0507], ["Hf", 0.9768, 0.5077, 0.9507], ["O", 0.4166, 0.0035, 0.6277], ["B", 0.193, 0.5938, 0.7519], ["B", 0.3052, 0.6026, 0.5834], ["O", 0.2939, 0.6176, 0.7018], ["N", 0.6489, 0.641, 0.933], ["B", 0.5165, 0.5129, 0.1856], ["N", 0.669, 0.1207, 0.2175], ["N", 0.5174, 0.0753, 0.0777], ["B", 0.9184, 0.9937, 0.2853], ["O", 0.9256, 0.5615, 0.7725], ["B", 0.5922, 0.5541, 0.9894], ["N", 0.0457, 0.4658, 0.5037], ["B", 0.7865, 0.9439, 0.9225], ["B", 0.0879, 0.3398, 0.7867], ["N", 0.1462, 0.6138, 0.2571], ["N", 0.3043, 0.3791, 0.0166], ["N", 0.6153, 0.9226, 0.1856], ["O", 0.8949, 0.3627, 0.9545], ["O", 0.7385, 0.9701, 0.0283], ["O", 0.9233, 0.9102, 0.2073], ["B", 0.3207, 0.9578, 0.6573]]}, "run_times": ["r²SCAN and HSE06 on the channel's crystal in our DFT code (8 atoms): 8 s on 16 vCPUs (Intel Xeon).", "melt, quench and vibrations of the glass with PET-MAD, 6 runs (134 atoms): 1,932 to 4,497 s each on 4 vCPUs (AMD EPYC, Intel Xeon).", "r²SCAN relaxation of the glass in our DFT code, 6 runs (134 atoms): 381 to 824 s each on 16 vCPUs (AMD EPYC, Intel Xeon).", "levels of the glass in our DFT code, once with HSE06 and twice with dielectric-dependent PBE0, 6 runs (134 atoms): 260 to 467 s each on 16 vCPUs (AMD EPYC).", "melt and quench of the insulator on the channel with PET-MAD, 10 runs (305 atoms): 695 to 1,688 s each on 16 vCPUs (AMD EPYC, Intel Xeon).", "r²SCAN relaxation of the stack in our DFT code, 10 runs (401 atoms): 182 to 498 s each on 16 vCPUs (AMD EPYC, Intel Xeon)."]}